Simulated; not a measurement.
{"formula": "V3Ni20B6", "space_group": "Fm-3m", "property": "plasma frequency and Fermi velocity", "method": {"name": "r²SCAN", "program": "The DFT code and BoltzTraP2 26.3.1", "known_error": "In our tests on 28 metals, its plasma frequencies missed the measured ones by 13% in the median and were mostly too high, most of all in the magnets Fe and FeSn, at 1.7 and 2.6 times the measured."}, "notes": ["BoltzTraP2 interpolated the bands from 195 irreducible k-points. The sums over the Fermi surface are at 300 K, without spin–orbit coupling. The plasma frequency is Drude's, unscreened. All electrons are taken to have one mean free path λ, which isn't calculated. Correlations that make electrons heavier are left out.", "These are the figures of the magnetic order that is given, and can change much with that order."], "caution": "The crystal's structure or ground state is in some doubt; see the notes after the results.", "values": {"plasma_frequency_eV": 2.05, "rms_fermi_velocity_1e5_m_per_s": 1.48, "resistivity_times_mean_free_path_1e-16_ohm_m2": 19.3, "spin_polarisation_of_current_percent": -7}, "structure": {"cell": {"a": 10.363}, "sites": [["V", "4a", 0, 0, 0], ["V", "8c", 0.25, 0.25, 0.25], ["Ni", "32f", 0.3814, 0.3814, 0.3814], ["Ni", "48h", 0, 0.1701, 0.1701], ["B", "24e", 0.2689, 0, 0]], "relaxed_in": "r²SCAN", "starting_structure": "a calculated one from the Materials Project"}, "ground_state": {"method": "r²SCAN", "program": "dft", "energy_above_hull_meV_per_atom": 0, "magnetic_order": "ferromagnetic", "kind_of_order_is_decided_in_this_method": false}, "notes_on_the_results": {"notes": ["The mean plasma frequency is 1.40 eV for the majority spin and 1.50 eV for the minority spin, which add in squares. In these sums the two spins have 0.31 and 0.40 states per eV and atom, with root-mean-square velocities of 1.52 and 1.45 × 10⁵ m/s. With one relaxation time, the current's spin polarisation is 7%, in favour of the minority spin.", "The remaining notes are on the crystal's structure and ground state.", "The magnetic order is undecided, since the lowest states are too close to rank with confidence. DFT often gives a metal weak moments that the real one lacks, so this one's may not be real."]}, "run_times": {"this_property": ["r²SCAN single point with band energies, 10 runs (29 atoms, 432 k-points, spin-polarised): from 34 s (bands at 20 k-points) to 1.7 min (bands at 160 k-points) on 16 vCPUs (AMD EPYC), summing to 13 min.", "BoltzTraP2, band interpolation and Boltzmann transport, 4 runs (29 atoms): from 11 s (23 bands, 84 irreducible k-points) to 15 s (24 bands, 195 irreducible k-points) on 4 vCPUs (AMD EPYC), summing to 51 s.", "Together these used 3.5 vCPU-hours."]}}